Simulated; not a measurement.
{"formula": "Fe2SnBr6Cl2", "space_group": "P-3", "property": "relaxed structure and formation energy", "method": {"name": "r²SCAN+U+rVV10 (U = 2.5 eV on Fe)", "program": "dft", "known_error": "On oxides and halides with a U in our tests, it missed measured formation enthalpies by 0.03 eV per atom and volumes by 2% on average. Its competing phases and elements may have used any of our builds. Put on one zero, their energies agreed within 0.13 meV per atom in nine of ten, but about one magnetic run in fifty ended in another state."}, "notes": ["A learned potential took the relaxation's first steps, and DFT finished it. No distortion of lower symmetry was looked for, except any that an order of spins or orbitals brings, so the crystal may be unstable against one.", "The values with spin–orbit coupling rest on a further run, with no atom moved and the spins started along c. All the others leave it out.", "The hull is built from a list of measured and predicted phases of these elements, in the same method. Most of those were relaxed by a learned potential and then loosely by DFT, which in a few left the potential's cell as it was.", "The energies of the metals with a U, and of O₂, F₂ and Cl₂, each have a shift that is fitted to measured formation enthalpies.", "Our list of phases has no other structure of this formula, so none was compared.", "In our tests on five chlorides and bromides, the gap in r²SCAN with a U was up to 1.5 eV too narrow.", "r²SCAN+U+rVV10 can choose the wrong magnetic order, or give one to a crystal that really has none."], "structure": {"cell": {"a": 6.802, "c": 9.441}, "sites": [["Fe", "2d", "1/3", "2/3", 0.2691], ["Sn", "1a", 0, 0, 0], ["Br", "6g", -0.0061, 0.3485, 0.1821], ["Cl", "2d", "1/3", "2/3", 0.4959]], "relaxed_in": "r²SCAN+U+rVV10 (U = 2.5 eV on Fe)", "before_relaxation": {"source": "a calculated one from the Alexandria database", "space_group": "P-3", "cell": {"a": 7.008, "c": 9.906}, "sites": [["Fe", "2d", "1/3", "2/3", 0.2587], ["Sn", "1a", 0, 0, 0], ["Br", "6g", 0.0071, 0.3493, 0.178], ["Cl", "2d", "1/3", "2/3", 0.4748]]}}, "values": {"formation_energy_eV_per_atom": -0.726, "energy_above_hull_meV_per_atom": 173, "band_gap_eV": 1.51, "gap_is_direct": false, "least_direct_gap_eV": 1.63, "density_g_per_cm3": 3.43, "volume_Å3_per_atom": 34.39, "magnetic_order": "antiferromagnetic", "kind_of_order_is_decided_in_this_method": true, "net_moment_μB_per_formula_unit": 0.0, "formation_energy_with_spin_orbit_eV_per_atom": -0.721, "band_gap_with_spin_orbit_eV": 1.43, "dimensions_of_bonding": 2, "is_polar": false, "nearest_neighbours_Å": {"Fe–Cl": 2.14, "Fe–Br": 2.39, "Sn–Br": 2.95}, "neighbours": {"Fe": "1 Cl at 2.14 Å and 3 Br at 2.39 Å [FeClBr₃ tetrahedron]", "Sn": "6 Br at 2.95 Å [SnBr₆ octahedron]", "Br": "1 Fe at 2.39 Å and 1 Sn at 2.95 Å (Fe–Br–Sn 122°)", "Cl": "1 Fe at 2.14 Å"}, "lowest_mixture_of_other_formulas": [{"formula": "SnBr4", "space_group": "P2_1/c", "share_of_atoms": 0.455, "formation_energy_eV_per_atom": -0.744, "structure_is_from": "the Materials Project"}, {"formula": "FeBr2", "space_group": "P-3m1", "share_of_atoms": 0.273, "formation_energy_eV_per_atom": -0.838, "structure_is_from": "the Materials Project"}, {"formula": "FeCl2", "space_group": "C2/m", "share_of_atoms": 0.273, "formation_energy_eV_per_atom": -1.217, "structure_is_from": "the Materials Project"}], "energy_above_that_mixture_meV_per_atom": 173}, "notes_on_the_results": {"notes": ["Through its 3 Br and 1 Cl, Fe shares corners with 3 Sn. Through its 6 Br, Sn shares corners with 6 Fe.", "The strongest bonds, judged by their lengths, form layers, and the shortest contact between those is Br–Cl at 3.74 Å.", "The formation energy is relative to Fe's fitted energy, grey Sn, solid Br₂ and Cl₂'s fitted energy.", "Occupations of the d shells' natural orbitals, out of 1 for each spin, with U = 2.5 eV on Fe: Fe, majority 1.00 × 4, 0.99 and minority 0.27, 0.26 × 2, 0.13 × 2.", "The band gap is indirect, from a point near k = (0.17, 0, 0.5) to a point near k = (0.67, −0.33, 0.25). The least direct gap lies at a point near k = (0.43, −0.17, 0.33). Here k is in the reciprocal axes of the conventional cell."]}, "run_times": {"relaxation_and_ground_state": ["The learned potential PET-OMat, first guess at the structure, which DFT may not use (11 atoms): 9 s on 4 vCPUs (Intel Xeon).", "r²SCAN+U+rVV10 single point, 7 runs (spin-polarised): from 14 s (11 atoms, 18 k-points, light settings) to 25 s (11 atoms, 24 k-points) on 4 vCPUs (Intel Xeon), summing to 2.2 min.", "r²SCAN+U+rVV10 single point, 4 runs (22 atoms, 12 k-points, spin-polarised, light settings): 7 to 17 s each on 16 vCPUs, summing to 52 s.", "r²SCAN+U+rVV10 relaxation, 3 runs (11 atoms, spin-polarised): from 21 s (24 k-points, 7 steps) to 42 s (150 k-points, 2 steps) on 16 vCPUs (Intel Xeon), summing to 92 s.", "r²SCAN+U+rVV10 single point (11 atoms, 18 k-points, light settings): 29 s on 4 vCPUs (Intel Xeon).", "r²SCAN+U+rVV10 single point with band energies, 4 runs (11 atoms, spin-polarised): from 13 s (18 k-points, bands at 13 k-points) to 50 s (150 k-points, bands at 32 k-points) on 16 vCPUs, summing to 1.9 min.", "r²SCAN+U+rVV10+SOC single point with band energies (11 atoms, 18 k-points, bands at 13 k-points): 18 s on 16 vCPUs (AMD EPYC).", "Together these used 84 vCPU-minutes."]}}